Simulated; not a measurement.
{"formula": "Bi3In5S12", "space_group": "C2/m", "property": "point defect", "of": {"defect": "Mn on In's site", "site": ["In", "4i", 0.4022, 0, 0.0059]}, "method": {"name": "HSE06 supercell at one k-point, with the atoms held where r²SCAN left them after a search in PBEsol, and corrected for its size", "program": "VASP 6.6.1, with our DFT code for the band gap and the permittivities, and pydefect 0.10.1 for the correction", "known_error": "Twelve levels of V to Ni in five semiconductors, none an oxide or halide, lay 0.2 eV too near the valence band on average and up to 0.75."}, "notes": ["Only the nearest neighbours are listed, so longer bonds may be left out.", "The remaining notes are on the crystal's structure and ground state.", "With spin–orbit coupling a gap in r²SCAN is usually too narrow, so it needn't be nearer the real one than the gap without."], "caution": "Some of these results are doubtful; see the notes after them.", "values": {"host_band_gap_eV": 2.09, "stable_charges": null, "transition_levels": [{"charges": "+5/+4", "above_valence_band_eV": 0.47, "below_conduction_band_eV": 1.62}, {"charges": "+4/+3", "above_valence_band_eV": 0.55, "below_conduction_band_eV": 1.53}, {"charges": "+3/-1", "above_valence_band_eV": null, "below_conduction_band_eV": null}]}, "structure": {"cell": {"a": 33.423, "b": 3.892, "c": 14.464, "beta": 90.36}, "sites": [["Bi", "4i", 0.1344, 0, 0.4855], ["Bi", "4i", 0.3228, 0, 0.7699], ["Bi", "4i", 0.447, 0, 0.2902], ["In", "2a", 0, 0, 0], ["In", "2c", 0, 0, 0.5], ["In", "4i", 0.0698, 0, 0.22], ["In", "4i", 0.2179, 0, 0.9161], ["In", "4i", 0.3264, 0, 0.2799], ["In", "4i", 0.4022, 0, 0.0059], ["S", "4i", 0.0057, 0, 0.3187], ["S", "4i", 0.0621, 0, 0.9013], ["S", "4i", 0.1144, 0, 0.6816], ["S", "4i", 0.1251, 0, 0.1028], ["S", "4i", 0.193, 0, 0.3482], ["S", "4i", 0.2217, 0, 0.7372], ["S", "4i", 0.2277, 0, 0.0902], ["S", "4i", 0.3185, 0, 0.4591], ["S", "4i", 0.3376, 0, 0.1016], ["S", "4i", 0.397, 0, 0.6897], ["S", "4i", 0.4472, 0, 0.4729], ["S", "4i", 0.4661, 0, 0.8947]], "relaxed_in": "r²SCAN", "starting_structure": "a calculated one from the Materials Project"}, "ground_state": {"method": "r²SCAN", "program": "our DFT code", "energy_above_hull_meV_per_atom": 10, "magnetic_order": "none"}, "notes_on_the_results": {"notes": ["Charges from +5 to −2 were calculated, in a supercell of 120 atoms whose images lie 11.7 Å apart. There, at one mean-value k-point, away from Γ, VASP relaxed 49 defect structures with PBEsol, and then, with r²SCAN, the best at each charge that the defect held. A relaxation stops, often at its first step in the second functional, once it is predicted to gain under 4 meV more in the first or 8 meV in the second, and that gain is counted. One that runs out of steps may have up to 50 meV left. The size correction (after Kumagai and Oba) uses a static permittivity of 28 to 62 by axis. Of three sites it is on the one that is lowest at a charge of +4, by 2.32 and 2.42 eV in PBEsol. Its other charges were started only there, and on another site its levels may differ. Of the six sites that In has, only three were calculated.", "VASP then ran HSE06 on nine of the defect's structures and on the perfect cell, with the atoms held. Those are the states that were stable in r²SCAN or might become so, with any other spin that lay lowest in PBEsol but that neither of the two could hold, and the hybrid hasn't tested any other charge. The valence-band top is the perfect cell's highest level, moved by r²SCAN's step from its k-point to the true top, and the gap of 2.1 eV is HSE06's by our DFT code. These values leave out spin–orbit coupling, which narrows the ground state's gap by 0.12 eV.", "As the Fermi level rises through the gap, the defect's charge seems to go from +5 to +4, then +3, then −1. (+5/+4) lies 0.47 eV above the valence-band top and 1.62 eV below the conduction-band bottom. (+4/+3) lies 0.55 eV above the valence-band top and 1.53 eV below the conduction-band bottom. (+3/−1) isn't settled: at a charge of +2, a further electron may well be held like the one before it, but this method can't show by how much. Whatever that state's energy, the charges +3 and +1 cross 0.94 eV above the valence-band top and 1.14 eV below the conduction-band bottom. The charge of −1 may not be stable at all, since the state at a charge of +2 may lie lower.", "Counting from the valence-band top, the study from r²SCAN's energies, in the same gap, has (+5/0) unsettled at 0.82 eV; (0/−1) at 0.98 eV. Not all of that study's levels are settled.", "At a charge of +4, with four unpaired electrons and 92% of the atoms' spin on one Mn, it has 6 S at 2.32 to 2.58 Å, where In had 6 S at 2.57 to 2.68 Å, and 2 S atoms have moved 1.2 Å towards the defect's site, and two S have formed a bond of 2.05 Å. At a charge of +3, with five unpaired electrons and 97% of the atoms' spin on one Mn, it has 6 S at 2.46 to 2.65 Å, where In had 6 S at 2.57 to 2.68 Å, and 2 S atoms have moved 1.2 Å towards the defect's site, and two S have formed a bond of 2.07 Å. At a charge of +5, with three unpaired electrons and 83% of the atoms' spin on one Mn, it has 6 S at 2.30 to 2.46 Å, where In had 6 S at 2.57 to 2.68 Å, and 2 S atoms have moved 1.3 Å towards the defect's site, and two S have formed a bond of 2.03 Å. At a charge of −1, with five unpaired electrons and 97% of the atoms' spin on one Mn, it has 6 S at 2.54 to 2.66 Å, where In had 6 S at 2.57 to 2.68 Å.", "In HSE06 some of the charge is in a band at a charge of −2, so that state is left out.", "Where Mn has a partly filled d or f shell, its levels are less sure, since its structures and spins come from semilocal functionals, and a hybrid too can misplace such a shell. At a charge of +5 the correction for the cell's size is 0.3 eV. It takes the charge as a point, and hasn't been tested here at so high a charge, so what rests on that state is less sure than usual.", "These further numbers aren't settled. Another state at a charge of +2 isn't counted, since some of the charge is in a band. If it is counted, then by HSE06's own states, at +5, +4, +3, +2, +1, 0, −1 and −2, (+3/−1) lies 0.92 eV above the valence-band top, and (+3/+2) lies 0.68 eV inside the conduction band. The energy of so spread a hole depends on the cell. At its one k-point, the perfect crystal's highest filled level lies 0.05 eV below the valence-band top, and the hole gains up to 0.05 eV by exchange with itself.", "The charge +4 is stable by only 0.04 eV, which is within this method's error, so it may not be stable at all.", "The remaining notes are on the crystal's structure and ground state.", "The ground state's band edges weren't searched for again with spin–orbit coupling, so its gap with that may be too wide.", "Spin–orbit coupling narrows the gap in r²SCAN little, if at all. In our tests on such compounds of Pb, Bi or Po, that gap was typically 20 to 30% narrower than HSE06's, which may itself be too wide."]}, "run_times": {"this_property": ["Our DFT code, r²SCAN single point (40 atoms, 20 k-points): 7 s on 16 vCPUs (AMD EPYC).", "Our DFT code, HSE06 single point with band energies (40 atoms, 10 k-points, bands at 4 k-points): 4.7 min on 32 vCPUs (AMD EPYC).", "Our DFT code, r²SCAN single point with band energies (40 atoms, 40 k-points, bands at 4 k-points): 12 s on 16 vCPUs (AMD EPYC).", "Our DFT code, r²SCAN DFPT Γ-point phonons, permittivity and Born charges with their ground state (40 atoms, 40 k-points, further k-points of its own for the field's response): 10 min on 16 vCPUs (AMD EPYC).", "Our DFT code, r²SCAN DFPT Γ-point phonons with their ground state (40 atoms, 96 k-points): 39 min on 16 vCPUs (AMD EPYC).", "pydefect, finite-size charge corrections, 62 runs: 2 to 4 s each on 4 vCPUs, summing to 2.7 min.", "Its runs, timed or not, include those on the perfect crystal, and the semilocal search for the defect's structures."]}}